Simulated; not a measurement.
{"formula": "TlCeCoS3", "space_group": "P2_1/m", "property": "relaxed structure and formation energy", "method": {"name": "r²SCAN+rVV10", "program": "our DFT code", "known_error": "On compounds with a large volume per atom in our tests, it missed measured formation enthalpies by 0.06 eV per atom and volumes by 1.7% on average. Its competing phases and elements may have used any of our builds. Put on one zero, their energies agreed within 0.13 meV per atom in nine of ten, but about one magnetic run in fifty ended in another state."}, "notes": ["A learned potential took the relaxation's first steps, and DFT finished it. No distortion of lower symmetry was looked for, except any that an order of spins or orbitals brings, so the crystal may be unstable against one.", "The values with spin–orbit coupling rest on a further run, with no atom moved and the spins started along c. All the others leave it out. In our tests on six compounds, our DFT code and VASP differed by 0.01 eV per atom on average in the coupling's effect on the formation energy.", "The hull is built from a list of measured and predicted phases of these elements, in the same method. Most of those were relaxed by a learned potential and then loosely by DFT, which in a few left the potential's cell as it was.", "In our tests the cohesive energies of 22 transition metals missed by 0.4 eV per atom on average, and a compound carries its elements' errors in proportion.", "Without spin–orbit coupling, which lowers free atoms of Tl, Pb, Bi and Po, the cohesive energy is too high.", "A label such as S1 counts that element's sites, in the structure's order.", "Our list of phases has no other structure of this formula, so none was compared.", "r²SCAN leaves the 4f electron of trivalent Ce at the Fermi level, which can make an insulator a metal. A partly filled 4f shell has several states in r²SCAN, and a calculation can end in one that is up to 0.1 eV per atom above the lowest.", "Without a U, r²SCAN+rVV10 can turn an insulating sulfide or selenide with moments into a metal, as r²SCAN did GaV₄S₈ in our tests, though most such metals had no gap in HSE06 either.", "r²SCAN+rVV10 can give a metal moments that are too large, or that the real one lacks, and can choose the wrong order.", "The moment on Ce is the spin alone, without the orbital moment, which opposes the spin and is usually larger."], "caution": "Some of these results are doubtful; see the notes after them.", "values": {"formation_energy_eV_per_atom": -1.213, "energy_above_hull_meV_per_atom": 70, "cohesive_energy_eV_per_atom": 4.7, "band_gap_eV": 0.0, "states_at_fermi_level_per_eV_per_atom": 0.92, "unenhanced_sommerfeld_coefficient_mJ_per_K2_per_mol_of_atoms": 2.17, "density_g_per_cm3": 5.46, "volume_Å3_per_atom": 25.34, "magnetic_order": "antiferromagnetic", "kind_of_order_is_decided_in_this_method": true, "net_moment_μB_per_formula_unit": 0.0, "formation_energy_with_spin_orbit_eV_per_atom": -1.171, "band_gap_with_spin_orbit_eV": 0.0, "states_at_fermi_level_with_spin_orbit_per_eV_per_atom": 1.15, "dimensions_of_bonding": 3, "is_polar": false, "nearest_neighbours_Å": {"Co–S": 2.28, "Ce–S": 2.74, "Tl–S": 3.15}, "neighbours": {"Tl": "7 S at 3.15 to 3.40 Å", "Ce": "6 S at 2.74 to 2.81 Å and 2 Co at 3.34 Å [CeS₆ octahedron, angles 84 to 98°]", "Co": "4 S (1 at 2.28, 2 at 2.29 and 1 at 2.37 Å), 2 Co at 2.68 Å and 2 Ce at 3.34 Å [CoS₄ tetrahedron, angles 102 to 122°]", "S1": "1 Co at 2.37 Å, 2 Ce at 2.74 Å and 3 Tl (1 at 3.15 and 2 at 3.25 Å)", "S2": "3 Ce (2 at 2.79 and 1 at 2.81 Å) and 2 Tl at 3.20 Å", "S3": "3 Co (1 at 2.28 and 2 at 2.29 Å), 1 Ce at 2.80 Å and 2 Tl at 3.40 Å"}, "shortest_distances_of_other_pairs_Å": {"Tl–Co": 3.62}, "lowest_mixture_of_other_formulas": [{"formula": "TlCeS2", "space_group": "R-3m", "share_of_atoms": 0.667, "formation_energy_eV_per_atom": -1.677, "structure_is_by_analogy": true}, {"formula": "CoS", "space_group": "F-43m", "share_of_atoms": 0.333, "formation_energy_eV_per_atom": -0.494, "structure_is_from": "our own calculations"}], "energy_above_that_mixture_meV_per_atom": 70}, "structure": {"cell": {"a": 8.764, "b": 4.014, "c": 8.969, "beta": 105.5}, "sites": [["Tl", "2e", 0.1865, 0.25, 0.2124], ["Ce", "2e", 0.6746, 0.25, 0.1643], ["Co", "2e", 0.0868, 0.25, 0.5786], ["S", "2e", 0.1158, 0.25, 0.8492], ["S", "2e", 0.5488, 0.25, 0.8416], ["S", "2e", 0.8186, 0.25, 0.4829]], "relaxed_in": "r²SCAN+rVV10", "before_relaxation": {"source": "a calculated one from the Alexandria database", "space_group": "P2_1/m", "cell": {"a": 8.976, "b": 3.925, "c": 9.083, "beta": 107.04}, "sites": [["Tl", "2e", 0.1879, 0.25, 0.2167], ["Ce", "2e", 0.6756, 0.25, 0.1681], ["Co", "2e", 0.0828, 0.25, 0.5849], ["S", "2e", 0.1181, 0.25, 0.8458], ["S", "2e", 0.5487, 0.25, 0.846], ["S", "2e", 0.8285, 0.25, 0.4797]]}}, "notes_on_the_results": {"notes": ["The states at the Fermi level are averaged over about 0.1 eV. Its bands overlap so little that this average may be what gives it most of them, so they and the Sommerfeld coefficient are only rough.", "Through its 7 S, Tl shares faces with 2 Tl, edges with 2 Tl, 4 Ce and 3 Co, and corners with 6 Ce and 3 Co. Through its 6 S, Ce shares edges with 4 Tl, 4 Ce and 2 Co, and corners with 6 Tl and 1 Co. Through its 4 S, Co shares edges with 3 Tl, 2 Ce and 2 Co, and corners with 3 Tl, 1 Ce and 2 Co (Co–S–Co 122°).", "The formation energy is relative to hcp Tl, fcc Ce, ferromagnetic fcc Co (lower in r²SCAN+rVV10 than its usual form) and orthorhombic S₈.", "Any gap is under 0.05 eV, as the valence and conduction bands touch or nearly do.", "Spin–orbit coupling's change in the states at the Fermi level is so large that it may come from a sharp peak in the density of states, and is then unreliable."]}, "run_times": {"relaxation_and_ground_state": ["The learned potential PET-OMat, first guess at the structure, which DFT may not use (12 atoms): 16 s on 4 vCPUs (AMD EPYC).", "Our DFT code, r²SCAN+rVV10 single point (12 atoms, 36 k-points, spin-polarised): 31 s on 4 vCPUs (Intel Xeon).", "Our DFT code, r²SCAN+rVV10 single point, 33 runs (light settings): from 9 s (12 atoms, 150 k-points) to 69 s (24 atoms, 100 k-points, spin-polarised) on 16 vCPUs, summing to 16 min.", "Our DFT code, r²SCAN+rVV10 relaxation, 8 runs (spin-polarised): from 39 s (12 atoms, 120 k-points, 7 steps) to 4.3 min (24 atoms, 72 k-points, 9 steps) on 16 vCPUs (Intel Xeon), summing to 15 min.", "Our DFT code, r²SCAN+rVV10 single point with band energies (24 atoms, 160 k-points, bands at 202 k-points, spin-polarised): 2.6 min on 16 vCPUs (Intel Xeon).", "Our DFT code, r²SCAN+rVV10 single point with density of states (24 atoms, 36 k-points, 288-point k-mesh for the density of states, spin-polarised): 3.7 min on 16 vCPUs (Intel Xeon).", "Our DFT code, r²SCAN+rVV10+SOC single point with density of states (24 atoms, 36 k-points, 288-point k-mesh for the density of states): 34 min on 16 vCPUs (AMD EPYC).", "Together these used 19 vCPU-hours."]}}